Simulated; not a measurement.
{"formula": "Co4Ni7Ir", "space_group": "P-1", "property": "orbital make-up of the electronic states", "method": {"name": "r²SCAN, with Löwdin's projections of the states", "program": "our DFT code", "known_error": "In our tests on 61 crystals, our DFT code and VASP agreed within 0.05 eV on a centre and 1 point on a share nine times in ten, but another choice of orbitals often changes a share by 10 to 60% of itself, and typically moves a centre by 0.1 eV, or by 0.3 for an early metal's d and 0.7 for a metal's p."}, "notes": ["Our DFT code projects the states on free atoms' orbitals, made orthogonal by Löwdin's method, and our own script averages over energy, so counts and shares are approximate.", "A shell's centre is the mean energy of the middle 80% of its filled states, over all its element's atoms, and its marks are the means around their 10% and 90% points. Its count includes its share of the bonds, so a formally empty shell has one too.", "Energies are from the Fermi level, and states are counted down to −12 eV. A shell may have gaps between its marks, so its centre is a mean and needn't be a level. Weight in a distant band can pull a mark far out, and the centre too.", "Densities of states are of both spins, and are converged to about 5%, except beside narrow peaks and in dips. Those at the Fermi level are averaged over about 0.1 eV, so beside a steep edge they take in its tail.", "The rest of the states lies in shells that aren't named, such as most elements' outer s, or in no orbital, as between the atoms. Most metals' empty p shells aren't projected on, so their neighbours' counts and shares take in part of that weight.", "These states are calculated without spin–orbit coupling, which would split Ir 5d.", "The remaining notes are on the crystal's structure and ground state.", "r²SCAN puts the magnetic metals Cr, Fe and Co too low in energy beside many of their compounds, so one that has been made can seem unstable, most of all where that element is among its competing phases.", "r²SCAN can give a metal moments that are too large, or that the real one lacks, and can choose the wrong order."], "structure": {"cell": {"a": 4.276, "b": 5.049, "c": 6.523, "alpha": 79.08, "beta": 72.69, "gamma": 89.77}, "sites": [["Co", "2i", 0.0043, 0.6685, 0.3388], ["Co", "2i", 0.4994, 0.9158, 0.3379], ["Ni", "1a", 0, 0, 0], ["Ni", "2i", 0.0002, 0.8382, 0.6644], ["Ni", "2i", 0.5001, 0.4159, 0.3373], ["Ni", "2i", 0.4994, 0.7558, 0.9993], ["Ir", "1c", 0, 0.5, 0]], "relaxed_in": "r²SCAN", "starting_structure": "a calculated one from the Alexandria database"}, "values": {"filled_shells": {"Co 3d": {"electrons_per_atom": 7.7, "centre_eV": -2.98, "lower_mark_eV": -5.0, "upper_mark_eV": -0.9}, "Ni 3d": {"electrons_per_atom": 8.8, "centre_eV": -2.36, "lower_mark_eV": -4.5, "upper_mark_eV": -0.8}, "Ir 5d": {"electrons_per_atom": 8.1, "centre_eV": -3.77, "lower_mark_eV": -5.8, "upper_mark_eV": -0.8}}, "states_at_the_fermi_level_per_eV_per_atom": 0.86, "mean_states_per_eV_per_atom_in_ranges_from_the_fermi_level": {"−1.5 to 0 eV": 1.45, "−0.3 to 0 eV": 0.9, "0 to 0.3 eV": 0.86, "0 to 1.5 eV": 0.89}, "shares_at_the_fermi_level_percent": {"Ni 3d": 52, "Co 3d": 30, "Ir 5d": 8, "the rest": 10}, "states_at_the_fermi_level_per_eV_per_atom_of_its_element": {"Co 3d": 0.78, "Ni 3d": 0.77, "Ir 5d": 0.79}}, "ground_state": {"method": "r²SCAN", "program": "our DFT code", "energy_above_hull_meV_per_atom": 16, "magnetic_order": "ferromagnetic"}, "notes_on_the_results": {"notes": ["Within 1.5 eV of the Fermi level the density of states, per eV and atom and averaged over about 0.1 eV, is highest (2.56) at −1.45 eV. Within 1.5 eV of the Fermi level it is lowest (0.34) at +1.40 eV."]}, "run_times": {"this_property": ["Our DFT code, r²SCAN single point with density of states (12 atoms, 378 k-points, 2,288-point k-mesh for the density of states, spin-polarised): 4.8 min on 16 vCPUs (AMD EPYC)."]}}